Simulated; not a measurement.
{"formula": "Cu3Au3Ga", "space_group": "P6_3/m", "property": "plasma frequency and Fermi velocity", "method": {"name": "r²SCAN", "program": "The DFT code and BoltzTraP2 26.3.1", "known_error": "In our tests on 28 metals, its plasma frequencies missed the measured ones by 13% in the median and were mostly too high, most of all in the magnets Fe and FeSn, at 1.7 and 2.6 times the measured."}, "notes": ["BoltzTraP2 interpolated the bands from 2205 irreducible k-points. The sums over the Fermi surface are at 300 K, without spin–orbit coupling. The plasma frequency is Drude's, unscreened. All electrons are taken to have one mean free path λ, which isn't calculated. Correlations that make electrons heavier are left out."], "values": {"plasma_frequency_eV": 6.36, "rms_fermi_velocity_1e5_m_per_s": 9.36, "resistivity_times_mean_free_path_1e-16_ohm_m2": 11.9, "lowest_plasma_frequency_eV": 5.55, "highest_plasma_frequency_eV": 7.73, "resistivity_times_mean_free_path_along_best_axis_1e-16_ohm_m2": 8.22, "resistivity_times_mean_free_path_along_worst_axis_1e-16_ohm_m2": 15.4}, "structure": {"cell": {"a": 7.249, "c": 4.528}, "sites": [["Cu", "6h", 0.4871, 0.112, 0.25], ["Au", "6h", 0.0589, 0.7949, 0.25], ["Ga", "2c", "1/3", "2/3", 0.25]], "relaxed_in": "r²SCAN", "starting_structure": "a calculated one from the Alexandria database"}, "ground_state": {"method": "r²SCAN", "program": "dft", "energy_above_hull_meV_per_atom": 31, "magnetic_order": "none"}, "notes_on_the_results": {"notes": ["The plasma frequency is 5.55 eV in the ab plane and 7.73 along c, with a root mean square of 6.36. On their own k-mesh, these sums have 0.26 states per eV and atom at the Fermi level.", "The resistivity times λ is 15.4 × 10⁻¹⁶ Ω m² in the ab plane and 8.22 along c, with a harmonic mean of 11.9."]}, "run_times": {"this_property": ["r²SCAN single point with band energies, 13 runs (14 atoms, 324 k-points): from 18 s (bands at 54 k-points) to 50 s (bands at 551 k-points) on 16 vCPUs, summing to 8.1 min.", "BoltzTraP2, band interpolation and Boltzmann transport, 5 runs (14 atoms, 9 bands): from 9 s (54 irreducible k-points) to 31 s (2,205 irreducible k-points) on 4 vCPUs (AMD EPYC), summing to 79 s.", "Together these used 2.2 vCPU-hours."]}}